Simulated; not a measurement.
{"formula": "BaCaAu2", "space_group": "P6_3/mmc", "property": "Mössbauer parameters", "of": {"nucleus": "197Au"}, "method": {"name": "r²SCAN", "program": "dft", "known_error": "Those of linear gold(I) were 11 to 38% too small, and those of square-planar gold(III) up to 1.9 mm/s off, most of all where the measured one is near zero."}, "notes": ["Spin–orbit coupling is left out, which can move the gradients at and beside Au. In our tests it moved some heavy elements' by next to nothing, and Bi's in Bi₂Se₃ by over half.", "The line was fitted to shifts from −1.47 to +2.45 mm/s, so one outside that range may be further off."], "values": {"sites": {"Au": {"isomer_shift_mm_per_s": null, "quadrupole_splitting_mm_per_s": 0.64, "Vzz_1e21_V_per_m2": 5.99, "asymmetry": 0, "Vzz_axis": "along c"}}}, "structure": {"cell": {"a": 5.04, "c": 10.969}, "sites": [["Ba", "2c", "1/3", "2/3", 0.25], ["Ca", "2a", 0, 0, 0], ["Au", "4f", "1/3", "2/3", 0.5643]], "relaxed_in": "r²SCAN", "starting_structure": "a calculated one from the Alexandria database"}, "ground_state": {"method": "r²SCAN", "program": "dft", "energy_above_hull_meV_per_atom": 77, "magnetic_order": "none"}, "notes_on_the_results": {"notes": ["The parameters are for atoms at rest. Velocities are for the γ ray of 77.3 keV. The splitting has the sign of eQVzz, for the ground level's tabulated quadrupole moment Q of +547 mb (Stone, IAEA, INDC(NDS)-0833, 2021).", "At Au the isomer shift comes out as +6.92 mm/s.", "By Löwdin's projections in the DFT code, Au's d orbitals hold 9.72 electrons, and dxy + dx²−y² − (dxz + dyz)/2 − dz² is −0.02, with z along the axis of Vzz. These counts move charge from anions to cations, so they compare only between sites with like neighbours, and to about 0.03 electron. A positive imbalance makes Vzz more positive, but uneven p orbitals, which aren't counted, often outweigh it.", "The isomer shift is against a source in Pt, from the density at the nucleus by a straight line that is fitted to the measured shifts of 12 sites. It misses those by nearly a fifth of their range, so the shift isn't given as a value."]}, "run_times": {"this_property": ["r²SCAN single point with electric field gradients (8 atoms, 2,048 k-points): 40 s on 4 vCPUs (Intel Xeon).", "r²SCAN single point with electric field gradients on a coarser k-mesh as a check (8 atoms, 1,014 k-points): 56 s on 4 vCPUs (Intel Xeon).", "r²SCAN single point (8 atoms, 500 k-points): 39 s on 4 vCPUs (Intel Xeon).", "Together these used 9.0 vCPU-minutes."]}}